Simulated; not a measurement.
{"formula": "BaMnO3", "space_group": "P6_3/mmc", "property": "relaxed structure and ground state", "method": {"name": "r²SCAN+U (U = 1.7 eV on Mn)", "program": "dft", "in_general": "The crystal is relaxed with density functional theory in a plane-wave PAW code, using r²SCAN+U, with spin. That is r²SCAN, a meta-GGA functional, with Dudarev's U of 1.4 eV on Ti, 1 eV on V, 1 eV on Cr, 1.7 eV on Mn, 2.5 eV on Fe, 2.3 eV on Co, 2.4 eV on Ni, 2.7 eV on Mo and 3 eV on W. DFT starts from a learned potential's guess (PET-MAD or PET-OMat) where that lies near the starting structure, and from the starting structure too where the guess goes far. A few collinear magnetic orders are tried wherever a moment survives, and the relaxation keeps the starting symmetry unless such an order, or an order of the orbitals, lowers it. All this is at 0 K, for perfectly ordered crystals, without zero-point energy, spin–orbit coupling or long-range dispersion forces. Each U acts on the metal's d orbitals, made orthogonal to its neighbours' orbitals. Shinagawa et al. fitted the values to oxides' enthalpies and cathodes' voltages (2026, arXiv:2611.35542), and we refitted V's and Fe's to measured enthalpies, since theirs act on other orbitals and are too strong on these. With a U the d electrons can settle in several states. So where a magnetic ion's electrons have a choice of orbitals, or a magnet has little or no gap, the DFT code searches for the lowest state within the cell. Where its orbitals have less symmetry than the crystal, the atoms are free to follow. Bonding puts some charge into orbitals that are formally empty, most often under 0.4 of an electron for each orbital and spin, but up to about 0.75 in those that point at the anions around trivalent or tetravalent Mn or Ni. So a d shell's printed occupations add up to more than its ion's count, by about 0.3 for a divalent ion in an oxide, 1 for a trivalent one, 2 for a tetravalent one, and 2 to 4.5 where it is formally empty.", "caveats": ["The reference energies of O₂, F₂, Cl₂ and each metal with a U, and most values of U, were fitted to measured formation enthalpies, which may have included this crystal's."]}, "values": {"volume_Å3_per_atom": 13.69, "density_g_per_cm3": 5.83, "formation_energy_eV_per_atom": -2.539, "band_gap_eV": 2.75, "least_direct_gap_eV": 2.75, "magnetic_order": "antiferromagnetic", "net_spin_moment_μB_per_formula_unit": 0.0, "largest_atomic_spin_moment_μB": 2.54}, "structure": {"cell": {"a": 5.715, "c": 4.842}, "sites": [["Ba", "2c", "1/3", "2/3", 0.25], ["Mn", "2a", 0, 0, 0], ["O", "6h", 0.8517, 0.7034, 0.25]], "relaxed_in": "r²SCAN+U (U = 1.7 eV on Mn)", "starting_structure": "a calculated one from the Materials Project", "before_relaxation": {"space_group": "P6_3mc", "cell": {"a": 5.721, "c": 4.882}, "sites": [["Ba", "2b", "1/3", "2/3", 0], ["Mn", "2a", 0, 0, 0.2344], ["O", "6c", 0.1477, 0.8523, 0.4842]]}}, "measured": ["Measured at an unlisted temperature: a = 5.699 Å and c = 4.815 Å (Cussen and Battle, Chemistry of Materials 12, 831, 2000; COD 4002228). The relaxed volume is 1.1% larger. In the measured cell, the relaxed fractional coordinates put every atom within 0.02 Å of its measured place."], "notes_on_the_results": {"notes": ["Relaxed BaMnO₃: space group P6_3/mmc, 10 atoms in the primitive cell, 13.69 Å³ per atom, 5.83 g/cm³", "The crystal began in space group P6_3mc with 10 atoms in the primitive cell, and ended within 0.03 Å of this higher symmetry.", "Neighbours: Ba has 12 O (6 at 2.86 and 6 at 3.04 Å) [BaO₁₂ anticuboctahedron]. Mn has 6 O at 1.90 Å [MnO₆ octahedron, angles 84 to 96°]. O has 2 Mn at 1.90 Å (79° apart) and 4 Ba (2 at 2.86 and 2 at 3.04 Å). The shortest Mn–Mn distance is 2.42 Å and Ba–Mn 3.51 Å.", "DFT ends in this structure both from the starting structure and from a learned potential's guess.", "Formation energy: −2.539 eV per atom, from bcc Ba (space group Im-3m), Mn's fitted energy and O₂'s fitted energy.", "Magnetism: antiferromagnetic, with no net moment. Spins are opposed in all of the Mn–Mn pairs at 2.42 Å. The spins form alternating (102) layers, 2.2 Å apart. The moments within atomic spheres, whose radii are about 0.4 of each atom's shortest bond and so grow with it, are Mn ±2.54 μB.", "This is the lowest state found from seven collinear starts. On the structure relaxed from parallel spins, rougher runs with fewer k-points give the states these energies in meV per Mn, by the share of Mn–Mn pairs that are opposed: this order (all at 2.45 Å and 2/3 at 5.71 Å), −99; all at 2.45 Å and none at 5.71 Å, −98; half at 2.45 Å and 2/3 at 5.71 Å, −49; half at 2.45 Å and none at 5.71 Å, −48; parallel, 0. With each relaxed and with the full k-points, this state lies 106 meV per Mn below parallel spins. The list leaves out further states, from −1.3 up.", "Occupations of the d shells' natural orbitals, out of 1 for each spin, with U = 1.7 eV on Mn: Mn, majority 0.99 × 2, 0.98, 0.49 × 2 and minority 0.34 × 2, 0.16, 0.14 × 2.", "Band gap (r²SCAN+U): 2.75 eV, direct. That is in the zone of the magnetic cell, which is twice as large as the crystal's primitive cell and folds its bands."]}, "run_times": {"this_calculation": ["The learned potential PET-OMat, first guess at the structure, which DFT may not use (10 atoms): 10 s on 4 vCPUs (Intel Xeon).", "r²SCAN+U single point, 8 runs (spin-polarised): from 8 s (10 atoms, 80 k-points) to 21 s (20 atoms, 32 k-points, light settings) on 4 vCPUs, summing to 92 s.", "r²SCAN+U relaxation, 3 runs (10 atoms, spin-polarised): from 11 s (4×4×4 k-mesh, 3 steps) to 15 s (80 k-points, 6 steps) on 4 vCPUs (AMD EPYC), summing to 38 s.", "r²SCAN+U relaxation, 4 runs (spin-polarised): from 7 s (10 atoms, 392 k-points, 2 steps) to 22 s (20 atoms, 32 k-points, 8 steps) on 16 vCPUs (AMD EPYC), summing to 71 s.", "r²SCAN+U single point (10 atoms, 4×4×4 k-mesh, light settings): 4 s on 4 vCPUs (AMD EPYC).", "r²SCAN+U single point with band energies, 2 runs (20 atoms, 144 k-points, spin-polarised): 13 s (bands at 4 k-points) and 28 s (bands at 72 k-points) on 16 vCPUs (AMD EPYC).", "Together these used 39 vCPU-minutes."]}}